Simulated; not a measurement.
{"formula": "MgAg12In6", "space_group": "R-3", "property": "Bader charges", "method": {"name": "r²SCAN, with Bader's analysis of the density", "program": "our DFT code", "known_error": "In our tests on over 100 crystals, our DFT code's and VASP's mean charges of an element differed by 0.01 e in the median, and by about 0.3 e at most, in perchlorates, where our DFT code's match a calculation with all the electrons."}, "notes": ["Sites are numbered by element in the order of the structure's list, and are given only where an element's atoms differ by 0.05 e or more.", "A Bader charge is not an oxidation state: in a salt it's usually smaller, and in an alloy it also counts how the atoms share the space.", "Our own script averages the atoms' charges, and gives any maximum of the density on a bond between two like atoms of a non-metal or metalloid to those atoms.", "Electrons between the atoms, as in an electride, count as an atom's unless the density has a maximum there."], "values": {"mean_charges_e": {"Mg": 1.55, "Ag": -0.29, "In": 0.31}, "charges_of_unlike_sites_e": {"Ag1": -0.4, "Ag2": -0.17}, "mean_basin_volumes_Å3": {"Mg": 6.6, "Ag": 20.5, "In": 21.3}}, "structure": {"cell": {"a": 12.247, "c": 8.785}, "sites": [["Mg", "3a", 0, 0, 0], ["Ag", "18f", 0.0599, 0.2408, 0.0844], ["Ag", "18f", 0.0602, 0.232, 0.4177], ["In", "18f", 0.0551, 0.2193, 0.7464]], "relaxed_in": "r²SCAN", "starting_structure": "a calculated one from the Alexandria database"}, "ground_state": {"method": "r²SCAN", "program": "our DFT code", "energy_above_hull_meV_per_atom": 51, "magnetic_order": "none"}, "run_times": {"this_property": ["Our DFT code, r²SCAN single point with Bader charges (19 atoms, 224 k-points): 31 s on 16 vCPUs (Intel Xeon)."]}}